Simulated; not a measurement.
{"formula": "CaLaMgNbO6", "space_group": "Cm", "property": "relaxed structure and formation energy", "method": {"name": "r²SCAN", "program": "dft", "known_error": "On oxides and halides in our tests, it missed measured formation enthalpies by 0.07 eV per atom and volumes by 1% on average. Its competing phases and elements may have used any of our builds. Put on one zero, their energies agreed within 0.13 meV per atom in nine of ten, but about one magnetic run in fifty ended in another state."}, "notes": ["A learned potential took the relaxation's first steps, and DFT finished it. No distortion of lower symmetry was looked for, except any that an order of spins or orbitals brings, so the crystal may be unstable against one.", "The hull is built from a list of measured and predicted phases of these elements, in the same method. Most of those were relaxed by a learned potential and then loosely by DFT, which in a few left the potential's cell as it was.", "In our tests the cohesive energies of 22 transition metals missed by 0.4 eV per atom on average, and a compound carries its elements' errors in proportion.", "A label such as O1 counts that element's sites, in the structure's order.", "Our list of phases has no other structure of this formula, so none was compared.", "In a wide-gap oxide of Ti, V, Nb, Ta, Mo or W, the gap in r²SCAN is typically 0 to 15% below the measured edge of absorption, by our tests."], "values": {"formation_energy_eV_per_atom": -3.311, "energy_above_hull_meV_per_atom": 6, "cohesive_energy_eV_per_atom": 6.43, "band_gap_eV": 4.14, "gap_is_direct": true, "least_direct_gap_eV": 4.14, "density_g_per_cm3": 5.29, "volume_Å3_per_atom": 12.31, "magnetic_order": "none", "dimensions_of_bonding": 3, "is_polar": true, "nearest_neighbours_Å": {"Nb–O": 1.97, "Mg–O": 2.05, "La–O": 2.34, "Ca–O": 2.35}, "neighbours": {"Ca": "7 O (5 at 2.35 to 2.45 and 2 at 2.86 Å) [5 more O at 3.15 to 3.25 Å]", "La": "11 O (5 at 2.34 to 2.50 and 6 at 2.86 to 3.13 Å) [1 more O at 3.25 Å]", "Mg": "6 O at 2.05 to 2.12 Å [MgO₆ octahedron, angles 86 to 93°]", "Nb": "6 O (1 at 1.97, 4 at 1.98 and 1 at 2.00 Å) [NbO₆ octahedron]", "O1": "1 Nb at 1.97 Å, 1 Mg at 2.12 Å, 1 Ca at 2.35 Å and 2 La at 2.86 Å", "O2": "1 Nb at 2.00 Å, 1 Mg at 2.09 Å, 1 La at 2.34 Å and 2 Ca at 2.86 Å", "O3": "1 Nb at 1.98 Å, 1 Mg at 2.05 Å, 1 Ca at 2.45 Å and 2 La at 2.50 and 3.11 Å", "O4": "1 Nb at 1.98 Å, 1 Mg at 2.06 Å, 1 Ca at 2.43 Å and 1 La at 2.49 Å"}, "shortest_distances_of_other_pairs_Å": {"Ca–Nb": 3.33, "Ca–Mg": 3.33, "La–Nb": 3.37, "La–Mg": 3.37, "Ca–La": 3.83, "Mg–Nb": 3.93}, "lowest_mixture_of_other_formulas": [{"formula": "Ca3MgNb2O9", "space_group": "P2_1/c", "share_of_atoms": 0.5, "formation_energy_eV_per_atom": -3.217, "structure_is_by_analogy": true}, {"formula": "La3NbO7", "space_group": "Pnma", "share_of_atoms": 0.367, "formation_energy_eV_per_atom": -3.578, "structure_is_from": "the Materials Project"}, {"formula": "MgO", "space_group": "Fm-3m", "share_of_atoms": 0.133, "formation_energy_eV_per_atom": -2.973, "structure_is_from": "the Materials Project"}], "energy_above_that_mixture_meV_per_atom": 6}, "structure": {"cell": {"a": 9.667, "b": 5.579, "c": 5.591, "beta": 125.25}, "sites": [["Ca", "2a", 0, 0, 0], ["La", "2a", 0.4983, 0, 0.4675], ["Mg", "2a", 0.7498, 0, 0.2305], ["Nb", "2a", 0.248, 0, 0.7293], ["O", "2a", 0.0082, 0, 0.5885], ["O", "2a", 0.4931, 0, 0.8812], ["O", "4b", 0.1979, 0.2443, 0.4315], ["O", "4b", 0.3032, 0.2488, 0.0255]], "relaxed_in": "r²SCAN", "before_relaxation": {"source": "a calculated one from the Alexandria database", "space_group": "Cm", "cell": {"a": 9.784, "b": 5.641, "c": 5.638, "beta": 125.07}, "sites": [["Ca", "2a", 0, 0, 0], ["La", "2a", 0.4979, 0, 0.4609], ["Mg", "2a", 0.7496, 0, 0.2274], ["Nb", "2a", 0.2476, 0, 0.7264], ["O", "2a", 0.0088, 0, 0.5915], ["O", "2a", 0.4927, 0, 0.8707], ["O", "4b", 0.1946, 0.2462, 0.4261], ["O", "4b", 0.3071, 0.2483, 0.029]]}}, "notes_on_the_results": {"notes": ["Through its 7 O, Ca shares edges with 6 La, 3 Mg and 3 Nb, and corners with 2 Ca, 1 Mg and 1 Nb. Through its 11 O, La shares faces with 3 Mg and 3 Nb, edges with 6 Ca, 1 Mg and 1 Nb, and corners with 10 La. Through its 6 O, Mg shares faces with 3 La, edges with 3 Ca and 1 La, and corners with 1 Ca and 6 Nb. Through its 6 O, Nb shares faces with 3 La, edges with 3 Ca and 1 La, and corners with 1 Ca and 6 Mg.", "The formation energy is relative to fcc Ca, double hcp La, hcp Mg, bcc Nb and O₂ molecules.", "No moments survive from a start with parallel spins.", "The band gap is direct, at the zone-boundary point k = (1, 0, 0). The valence bands are as high at the zone-boundary point k = (0, 0, 0.5), to within 0.01 eV. The conduction bands are as low at Γ, to within 0.01 eV. Here k is in the reciprocal axes of the conventional cell."]}, "run_times": {"relaxation_and_ground_state": ["The learned potential PET-MAD, first guess at the structure, which DFT may not use (10 atoms): 11 s on 4 vCPUs (AMD EPYC).", "r²SCAN single point, 2 runs (10 atoms): 16 s (4×4×4 k-mesh, spin-polarised) and 27 s (300 k-points) on 4 vCPUs (AMD EPYC).", "r²SCAN relaxation (10 atoms, 4×4×4 k-mesh, 5 steps): 18 s on 4 vCPUs (AMD EPYC).", "r²SCAN single point with band energies, 2 runs (10 atoms, 4×4×4 k-mesh): 13 s (bands at 61 k-points) and 26 s (bands at 145 k-points) on 4 vCPUs (AMD EPYC).", "Together these used 7.4 vCPU-minutes."]}}